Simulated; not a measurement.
{"material": "amorphous Hf₀.₇Sr₀.₃O₁.₇ on 4H-SiC", "family": "amorphous insulators on GaN and silicon carbide", "design": {"channel": "4H-SiC", "host": "Hf", "guest": "Sr", "share": 0.3, "nitrogen": 0}, "what": "one cell of amorphous Hf₀.₇Sr₀.₃O₁.₇", "formula": "Hf26Sr11O63", "method": "Quenched from the melt with the learned potential PET-MAD, which also gave the vibrations, and relaxed with its cell in r²SCAN (our DFT code). The gap with vibrations is from one snapshot, so its difference from the gap at rest is noisy. A gap is at Γ. It passes over one filled level for every 20 anions, and up to as many empty ones that are spread over fewer than ten atoms. The optical permittivity is from r²SCAN in VASP.", "check_against_measurements": {"summary": "Barriers for holes were compared with 18 photoemission values from three groups, mostly of simple oxides on GaN. A change of insulator within one group's values was 0.63 eV off, against 1.03 eV for predicting no change, but among the metal oxides alone it was hardly better than predicting no change. Barriers for electrons failed the same check (1.6 eV off, no better than no change), and oxynitrides, the interface's own dipole and the other properties are unchecked.", "properties": {"barrier for holes": {"bar": "missed, with an error in a change of 0.63 eV, where 0.5 was allowed and predicting no change gives 1.03", "least_change_taken_as_resolved": "0.65 eV"}}, "failed": {"barrier for electrons": "an error in a change of 1.63 eV, against a bar of 0.50 and 1.60 for predicting no change"}}, "known_limit": "Against 12 measured cases on GaN and SiC, ten of this method's conduction edges were within about 0.8 eV, as often high as low. MgO's was about 3 eV too low, and that of an oxide of Al and Ti 1.5 eV too high. So a change in the barrier for electrons between insulators was no better than predicting none.", "caveats": ["By our own rule, a cell is partly crystallised if its cations' strongest Bragg peak is over half a perfect crystal's. Glassy ones have 0.15 to 0.4 of it, and some lie between.", "The hybrid's gaps of these glasses can miss those of real films by about 2 eV either way. Silica's is 9.9 eV against a measured 8.9 (Afanas'ev and Stesmans, 2000), and MgO's barriers on GaN are 2.3 eV for holes and 0.1 for electrons, against a measured 1.2 and 2.8 (Supardan and colleagues, 2019)."], "quench_ps": 13.8, "partly_crystallised": false, "density_g_cm3": 7.595, "optical_permittivity_zz": 3.725, "gap_ev": {"r2scan": 4.305, "hse06": 5.319, "dielectric_dependent_pbe0": 6.236, "dielectric_dependent_pbe0_with_vibrations": 5.969}, "cations": {"Hf": {"anions_around": 6.154, "median_bond_angstrom": 2.095}, "Sr": {"anions_around": 7.0, "median_bond_angstrom": 2.581}}, "largest_force_left_ev_angstrom": 0.035, "structure_from_learned_potential": {"lattice_angstrom": [[11.428, 0.0, 0.0], [0.0, 11.428, 0.0], [0.0, 0.0, 11.428]], "sites_fractional": [["O", 0.7607, 0.1262, 0.5095], ["Hf", 0.0798, 0.2342, 0.5682], ["Hf", 0.6836, 0.4091, 0.9215], ["O", 0.5141, 0.6272, 0.5948], ["Hf", 0.0911, 0.7726, 0.5917], ["O", 0.7022, 0.1692, 0.2841], ["O", 0.7778, 0.4751, 0.7893], ["Hf", 0.5533, 0.901, 0.658], ["O", 0.2315, 0.6605, 0.5225], ["Sr", 0.5966, 0.2279, 0.6187], ["Hf", 0.7387, 0.0074, 0.3829], ["O", 0.9352, 0.1961, 0.6615], ["O", 0.2981, 0.4258, 0.0005], ["O", 0.5672, 0.5573, 0.8345], ["O", 0.5208, 0.5636, 0.1729], ["Hf", 0.2098, 0.3017, 0.3051], ["O", 0.8451, 0.9103, 0.4759], ["O", 0.5483, 0.3552, 0.269], ["Hf", 0.1596, 0.5287, 0.0839], ["O", 0.126, 0.3605, 0.1567], ["O", 0.5182, 0.383, 0.9882], ["Hf", 0.5372, 0.7584, 0.9049], ["O", 0.2573, 0.9482, 0.3527], ["O", 0.7403, 0.0252, 0.0698], ["O", 0.2398, 0.1655, 0.956], ["O", 0.0267, 0.3649, 0.4541], ["O", 0.4987, 0.0545, 0.6963], ["O", 0.2127, 0.7026, 0.1318], ["O", 0.2643, 0.4205, 0.4236], ["Hf", 0.4, 0.4881, 0.87], ["Sr", 0.9908, 0.5065, 0.7949], ["Sr", 0.3217, 0.0519, 0.5439], ["O", 0.1895, 0.1801, 0.4269], ["O", 0.499, 0.9264, 0.9531], ["O", 0.3092, 0.5133, 0.205], ["O", 0.5913, 0.7066, 0.3402], ["Sr", 0.4787, 0.1554, 0.8994], ["O", 0.6299, 0.7692, 0.0587], ["Hf", 0.5875, 0.9471, 0.1045], ["O", 0.6197, 0.9123, 0.4945], ["O", 0.0352, 0.0628, 0.5059], ["O", 0.479, 0.1609, 0.4427], ["O", 0.7994, 0.7747, 0.2323], ["Sr", 0.483, 0.5162, 0.4112], ["Hf", 0.491, 0.8409, 0.3724], ["O", 0.1383, 0.1371, 0.211], ["Sr", 0.2978, 0.0128, 0.1402], ["Hf", 0.859, 0.4464, 0.1463], ["Hf", 0.1031, 0.2208, 0.0482], ["O", 0.9118, 0.775, 0.8968], ["Hf", 0.1767, 0.7615, 0.3108], ["Sr", 0.8487, 0.1698, 0.8584], ["O", 0.7876, 0.9873, 0.7405], ["Hf", 0.3592, 0.703, 0.6373], ["O", 0.4346, 0.8051, 0.7654], ["O", 0.418, 0.8527, 0.5406], ["Hf", 0.4331, 0.4058, 0.1405], ["Sr", 0.9142, 0.8706, 0.0898], ["O", 0.3541, 0.2576, 0.2199], ["O", 0.2181, 0.8173, 0.6933], ["O", 0.6601, 0.4333, 0.5546], ["O", 0.987, 0.5448, 0.1049], ["Hf", 0.0899, 0.0178, 0.3394], ["Hf", 0.8884, 0.0294, 0.5989], ["O", 0.4012, 0.6641, 0.9775], ["O", 0.0595, 0.3109, 0.9008], ["Hf", 0.8314, 0.8112, 0.7568], ["O", 0.7325, 0.5342, 0.0547], ["Hf", 0.209, 0.282, 0.8018], ["Hf", 0.6661, 0.5609, 0.6717], ["O", 0.1364, 0.5776, 0.9233], ["Hf", 0.1274, 0.5128, 0.4877], ["Hf", 0.3902, 0.6801, 0.1607], ["Hf", 0.687, 0.6524, 0.1905], ["O", 0.3145, 0.5868, 0.7583], ["O", 0.5872, 0.9726, 0.2877], ["O", 0.0209, 0.6126, 0.6006], ["O", 0.4386, 0.8515, 0.1826], ["Hf", 0.8337, 0.1564, 0.1587], ["O", 0.0843, 0.6108, 0.3486], ["O", 0.1319, 0.381, 0.6692], ["Sr", 0.807, 0.3366, 0.42], ["O", 0.7846, 0.5264, 0.2856], ["O", 0.8982, 0.0399, 0.2779], ["O", 0.7887, 0.6786, 0.6363], ["O", 0.9728, 0.8756, 0.6692], ["Hf", 0.5241, 0.1836, 0.2821], ["O", 0.352, 0.7173, 0.3346], ["O", 0.0941, 0.8867, 0.2097], ["O", 0.3767, 0.3333, 0.7872], ["O", 0.069, 0.837, 0.4325], ["Sr", 0.2195, 0.754, 0.8923], ["O", 0.6553, 0.2606, 0.8291], ["O", 0.9633, 0.1163, 0.038], ["Sr", 0.8645, 0.7038, 0.4208], ["O", 0.6531, 0.7992, 0.7784], ["O", 0.4948, 0.1017, 0.1185], ["O", 0.7958, 0.311, 0.0287], ["O", 0.9016, 0.2994, 0.2342], ["O", 0.1976, 0.1595, 0.6849]]}, "structure_after_r2scan": {"lattice_angstrom": [[11.821, 0.282, 0.074], [0.282, 10.661, -0.194], [0.074, -0.194, 11.484]], "sites_fractional": [["O", 0.7266, 0.1192, 0.4655], ["Hf", 0.0531, 0.2567, 0.5563], ["Hf", 0.6767, 0.4046, 0.9173], ["O", 0.4913, 0.6039, 0.6179], ["Hf", 0.0937, 0.8319, 0.6075], ["O", 0.7149, 0.0839, 0.2365], ["O", 0.7676, 0.4739, 0.7876], ["Hf", 0.562, 0.8985, 0.6541], ["O", 0.2225, 0.6893, 0.5425], ["Sr", 0.6077, 0.2191, 0.6302], ["Hf", 0.7337, 0.9434, 0.3599], ["O", 0.9145, 0.2092, 0.6551], ["O", 0.3009, 0.4901, 0.0242], ["O", 0.5634, 0.5582, 0.8444], ["O", 0.5349, 0.5178, 0.1633], ["Hf", 0.2378, 0.3078, 0.2979], ["O", 0.8595, 0.8906, 0.4643], ["O", 0.5933, 0.3182, 0.2904], ["Hf", 0.1313, 0.5428, 0.0647], ["O", 0.1385, 0.3756, 0.1673], ["O", 0.5102, 0.3697, 0.9794], ["Hf", 0.5479, 0.7615, 0.9118], ["O", 0.3313, 0.9139, 0.3577], ["O", 0.7701, 0.0126, 0.0198], ["O", 0.2369, 0.1755, 0.9302], ["O", 0.9859, 0.4167, 0.482], ["O", 0.4887, 0.0572, 0.6959], ["O", 0.2099, 0.6603, 0.1773], ["O", 0.2299, 0.4248, 0.4393], ["Hf", 0.401, 0.5031, 0.8851], ["Sr", 0.9703, 0.5469, 0.8059], ["Sr", 0.3167, 0.0558, 0.5476], ["O", 0.1693, 0.1852, 0.4195], ["O", 0.5013, 0.9396, 0.981], ["O", 0.3573, 0.4301, 0.2377], ["O", 0.5947, 0.6617, 0.363], ["Sr", 0.4665, 0.1539, 0.8906], ["O", 0.6614, 0.7824, 0.0444], ["Hf", 0.6256, 0.9733, 0.1], ["O", 0.6181, 0.8919, 0.4788], ["O", 0.9674, 0.131, 0.4479], ["O", 0.4707, 0.1921, 0.4799], ["O", 0.7624, 0.7979, 0.2463], ["Sr", 0.4824, 0.4828, 0.4306], ["Hf", 0.4821, 0.8122, 0.3762], ["O", 0.1712, 0.1404, 0.1938], ["Sr", 0.3431, 0.9904, 0.1684], ["Hf", 0.8474, 0.4432, 0.1349], ["Hf", 0.1182, 0.2287, 0.0456], ["O", 0.8766, 0.7559, 0.8473], ["Hf", 0.2042, 0.7647, 0.3427], ["Sr", 0.8382, 0.1306, 0.849], ["O", 0.736, 0.9817, 0.6794], ["Hf", 0.3542, 0.7148, 0.6575], ["O", 0.4423, 0.8178, 0.7788], ["O", 0.4268, 0.844, 0.5526], ["Hf", 0.4885, 0.3343, 0.1527], ["Sr", 0.8924, 0.7854, 0.0516], ["O", 0.3874, 0.1996, 0.2599], ["O", 0.217, 0.8616, 0.712], ["O", 0.6551, 0.4217, 0.5581], ["O", 0.9644, 0.5628, 0.1122], ["Hf", 0.082, 0.0409, 0.3196], ["Hf", 0.8624, 0.0543, 0.5642], ["O", 0.4135, 0.6808, 0.9881], ["O", 0.0942, 0.3819, 0.9309], ["Hf", 0.8274, 0.8039, 0.6998], ["O", 0.7274, 0.5413, 0.0472], ["Hf", 0.1988, 0.3046, 0.7918], ["Hf", 0.6576, 0.5608, 0.6733], ["O", 0.0924, 0.6683, 0.9499], ["Hf", 0.1125, 0.5378, 0.518], ["Hf", 0.3803, 0.6133, 0.1644], ["Hf", 0.6487, 0.6536, 0.1928], ["O", 0.2989, 0.6097, 0.7868], ["O", 0.553, 0.962, 0.279], ["O", 0.003, 0.6793, 0.6278], ["O", 0.4844, 0.7624, 0.1905], ["Hf", 0.8538, 0.1338, 0.1357], ["O", 0.0728, 0.6533, 0.3858], ["O", 0.1128, 0.4177, 0.6728], ["Sr", 0.7964, 0.3349, 0.41], ["O", 0.7707, 0.5226, 0.2723], ["O", 0.9399, 0.0127, 0.2298], ["O", 0.7747, 0.6599, 0.5982], ["O", 0.9575, 0.9367, 0.6746], ["Hf", 0.5416, 0.1519, 0.3335], ["O", 0.3605, 0.6671, 0.3447], ["O", 0.1528, 0.8925, 0.2267], ["O", 0.3574, 0.3461, 0.7893], ["O", 0.1207, 0.9147, 0.4561], ["Sr", 0.2394, 0.7996, 0.9088], ["O", 0.6556, 0.2432, 0.83], ["O", 0.9839, 0.1351, 0.0107], ["Sr", 0.8669, 0.6631, 0.4069], ["O", 0.6554, 0.7752, 0.7626], ["O", 0.5352, 0.1465, 0.1049], ["O", 0.7913, 0.3005, 0.0188], ["O", 0.8957, 0.2886, 0.2241], ["O", 0.1678, 0.176, 0.6705]]}, "run_times": ["r²SCAN and HSE06 on the channel's crystal in our DFT code (8 atoms): 8 s on 16 vCPUs (Intel Xeon).", "melt, quench and vibrations of the glass with PET-MAD, 6 runs (100 atoms): 2,120 to 2,501 s each on 4 vCPUs (AMD EPYC).", "r²SCAN relaxation of the glass in our DFT code, 6 runs (100 atoms): 233 to 700 s each on 16 vCPUs (AMD EPYC, Intel Xeon).", "levels of the glass in our DFT code, once with HSE06 and twice with dielectric-dependent PBE0, 6 runs (100 atoms): 541 to 2,048 s each on 16 vCPUs (AMD EPYC, Intel Xeon).", "melt and quench of the insulator on the channel with PET-MAD, 10 runs (272 atoms): 877 to 4,091 s each on 16 vCPUs (AMD EPYC).", "r²SCAN relaxation of the stack in our DFT code, 10 runs (368 atoms): 272 to 892 s each on 16 vCPUs (AMD EPYC, Intel Xeon)."]}